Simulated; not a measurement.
{"formula": "TaNbVO6", "space_group": "P-31c", "property": "Bader charges", "method": {"name": "r²SCAN+U (U = 1 eV on V), with Bader's analysis of the density", "program": "our DFT code", "known_error": "In our tests on over 100 crystals, our DFT code's and VASP's mean charges of an element differed by 0.01 e in the median, and by about 0.3 e at most, in perchlorates, where our DFT code's match a calculation with all the electrons."}, "notes": ["A Bader charge is not an oxidation state: in a salt it's usually smaller, and in an alloy it also counts how the atoms share the space.", "Our own script averages the atoms' charges, and gives any maximum of the density on a bond between two like atoms of a non-metal or metalloid to those atoms.", "The values leave out spin–orbit coupling.", "The remaining notes are on the crystal's structure and ground state.", "In our tests on oxides, the gap in r²SCAN with a U missed measured ones by 0.5 eV on average, and was about as often too wide as too narrow.", "r²SCAN+U can choose the wrong magnetic order, or give one to a crystal that really has none."], "values": {"mean_charges_e": {"Ta": 2.95, "Nb": 2.91, "V": 1.66, "O": -1.25}, "mean_basin_volumes_Å3": {"Ta": 9.0, "Nb": 9.1, "V": 9.1, "O": 12.2}}, "structure": {"cell": {"a": 5.063, "c": 9.055}, "sites": [["Ta", "2c", "1/3", "2/3", 0.25], ["Nb", "2b", 0, 0, 0], ["V", "2d", "2/3", "1/3", 0.25], ["O", "12i", 0.0162, 0.3318, 0.1265]], "relaxed_in": "r²SCAN+U (U = 1 eV on V)", "starting_structure": "a calculated one from the Alexandria database"}, "ground_state": {"method": "r²SCAN+U", "program": "our DFT code", "energy_above_hull_meV_per_atom": 39, "magnetic_order": "antiferromagnetic"}, "run_times": {"this_property": ["Our DFT code, r²SCAN+U single point with Bader charges (36 atoms, 128 k-points, spin-polarised): 47 s on 16 vCPUs (AMD EPYC)."]}}